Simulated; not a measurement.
{"film": "amorphous In–Ga–Zn oxide (In:Ga:Zn = 2:1:2)", "defect": "one added H", "method": "Plane-wave PAW DFT in VASP 6.6.1, with the potentials In_d, Ga_d_GW, Zn, O and H, at 450 eV, in a periodic amorphous cell of about 72 metal atoms, made self-consistent at the one k-point (¼, ¼, ¼). Each run begins with a rough one in PBEsol, which in a charged cell gives a BRMIX warning, as it starts from neutral atoms. Every run is a single point at a structure that r²SCAN relaxed in our DFT code, in a cell that a learned potential had quenched. A defect's structure is a minimum from a search about one site. It needn't be the lowest there, nor its charge the stable one. The cell has one defect for about 100 O, and a uniform background cancels any charge. Its O are matched to the perfect film's by the least movement, which also names any vacant site, and a distance from the defect is from the nearest of that site and its H. r²SCAN and LAK are meta-GGAs, and HSE06 is a screened hybrid. A shift is a core electron's binding energy, as XPS sees it, less its element's mean in the perfect cell. An initial-state shift has no hole, and is that of the depth of r²SCAN's 1s level, for the metals too. A shift with the hole comes from the cost in total energy of taking an electron from one atom's O 1s, In 3d, Ga 2p or Zn 2p shell and out of the cell, while the valence electrons relax, without spin, and the atoms and the other core electrons are held. That cost less the 1s level's depth is set against its mean over eight O, or two atoms of that metal, drawn at random from the perfect cell, and the difference is added to the initial-state shift. A defect's cell is aligned with the perfect one on the levels of the half of the atoms that lie furthest from the defect. The atoms described are any hydroxyl's O, the nearest metal to any H on metal and, where electrons are trapped, the nearby metal or pair of metals whose spheres gain most s electrons in r²SCAN. Beside an H, those must also match the metals that hold the electrons in our DFT code. If that leaves no O or no metal, the most changed one is added, which is that within 4 Å whose 1s level the defect moves most, up or down. In, Ga and Zn count as bonded to O within 2.65, 2.35 and 2.5 Å, and to H within 2.45, 2.2 and 2.25, and H to O within 1.3.", "film's_making": "The film is modelled by 7 cubic, periodic and stoichiometric cells of 161 atoms, with no surface and no hydrogen of their own. A learned potential cooled each from a melt, at 10 K/ps from 1,900 to 700 K, at no pressure. 1 more of this film's cells was dropped for beginning to crystallise. r²SCAN relaxed the cells to zero pressure, though a cube keeps a shear stress of about 1 GPa, and aged them: it put a vacancy (neutral, and +2) or a proton at each O, or a hydride beside each metal atom, relaxed, undid that and relaxed again, and kept any form that was over 0.04 eV lower with no O–O or metal–metal bond. A wider search can still find lower ones. A sputtered or ALD film isn't made so, and its structure may differ.", "known_errors": "An initial-state shift can have the wrong sign beside a defect: in our first 450 or so defects, r²SCAN's hole added 0.4 to 1.0 eV at a hydroxyl, and took 0.3 to 1.0 eV from a metal with trapped electrons, 0.2 ± 0.1 from a hydride's metal and 0.1 ± 0.2 from an O beside a vacancy. Beside a charged defect that was alone, with no free carriers, the shifts would be roughly 0.2 eV higher for each positive charge and lower for each negative one, which can be 100% of them, and that isn't added. The few drawn atoms leave the zero of the shifts with a hole unsure by about 0.04 eV, or 8% of a shift of 0.5 eV. In five defects' cells, a cutoff of 600 eV or four k-points moved r²SCAN's shifts by at most 0.01 eV, or 2% of their mean size. Between gases, such shifts were within about 5% of those of PySCF with all electrons, though each metal had only two or three gases. No larger cell was tried, and no second code has repeated a film.", "lab_check": "Against hydroxyls' measured O 1s shifts in eight crystalline hydroxides and oxyhydroxides, r²SCAN's were 14% (0.16 eV) off on average, mostly too small, which passes our bar of 25%. LAK's and HSE06's were 12% off. In amorphous InGaZnO₄, ZnGa₂O₄ and ZnAl₂O₄, seven separations of O 1s from a metal's line, less the same in that metal's own oxide, were 92% (0.23 eV) off in r²SCAN, which misses that bar, though the sources themselves scatter by 0.1 to 0.3 eV. The shifts of metal–metal bonds in GaSe and InSe had the right sign and were 33% too small, but are too few for a test. No shift at a vacancy or a hydride was checked.", "series": "XPS shifts: added H atoms in amorphous In–Ga–Zn oxide (In:Ga:Zn = 2:1:2)", "cell": {"name": "cell 7, site 159", "atoms_with_no_defect": "In28 Ga14 Zn28 O91", "side_Å": 12.69, "film's_density_g/cm³": 6.03}, "charge": "−1", "hydrogen_is": "H on metal", "atoms_within_4_Å_of_the_defect_or_described_below,_by_their_numbers_in_this_cell,_xyz_in_Å": "H 161: 0.00 0.00 0.00; Zn 69: 1.55 0.57 0.42; Zn 45: -1.07 -1.41 -0.46; O 140: 2.10 -1.42 0.15; O 152: -2.55 -0.45 0.31; O 126: 1.05 1.84 -1.55; O 158: 0.01 -1.50 -2.22; O 109: -0.39 -0.91 2.72; In 0: -0.10 0.70 -2.87; Ga 40: 1.80 -1.66 -1.70; O 159: 1.40 1.45 2.20; O 106: -0.53 -3.07 0.61; In 20: 1.09 -2.43 1.84; O 105: -2.15 0.42 -2.54; In 9: -2.45 -0.72 2.27; Ga 34: 0.16 0.73 3.36; Zn 42: -3.31 0.69 -0.95; O 101: 3.42 1.10 0.07; O 156: 2.63 -0.36 -2.62; Ga 33: 0.27 3.53 -1.81", "about_this_form": ["This form came from a search for H on metal, which usually isn't the lowest at this charge: in r²SCAN a hydroxyl beside a metal–metal bond is often lower."], "atoms": [{"line": "O 1s of atom 152", "is": "the most changed O within 4 Å", "neighbours_(and_how_many_O_each_metal_has)": "Zn at 1.86 Å (4 O), Zn at 1.92 Å (4 O), In at 1.99 Å (4 O)", "from_the_defect_Å": 2.61, "in_the_perfect_film": "Zn at 1.87 Å (4 O), Zn at 1.90 Å (4 O), In at 2.01 Å (4 O)", "moved_from_there_Å": 0.43, "initial-state_shift_in_r²SCAN_eV": -0.15, "of_which_the_change_from_the_perfect_film_eV": -0.39, "shift_with_the_hole_eV": {"r²SCAN": -0.1, "LAK": -0.12, "HSE06": -0.12}}, {"line": "Zn 2p of atom 69", "is": "the nearest metal to an H on metal", "neighbours": "O at 1.97, 1.98, 2.09 and 2.39 Å; H at 1.70 Å; nearest metal In at 3.07 Å", "from_the_defect_Å": 1.7, "in_the_perfect_film": "O at 1.90, 1.94, 1.95 and 2.17 Å; nearest metal In at 2.99 Å", "moved_from_there_Å": 0.26, "initial-state_shift_in_r²SCAN_eV": 0.09, "of_which_the_change_from_the_perfect_film_eV": 0.31, "shift_with_the_hole_eV": {"r²SCAN": -0.26, "LAK": -0.3, "HSE06": -0.28}}], "other_atoms_within_4_Å": {"columns": "the atom (and its neighbours), its distance from the defect in Å, its initial-state shift in r²SCAN, and the change in that from the perfect film, in eV", "rows": ["Zn 45 (4 O and 1 H, was 4 O) 1.83 0.33 0.17", "O 140 (In2GaZn, was InGaZn) 2.54 -0.05 0.01", "O 126 (In2GaZn) 2.62 0.17 -0.32", "O 158 (InGa2Zn) 2.68 0.73 0.18", "O 109 (In2Ga) 2.90 0.07 0.06", "In 0 (5 O) 2.96 0.39 0.08", "Ga 40 (4 O) 2.98 0.00 0.13", "O 159 (In2GaZn) 2.98 -0.15 0.04", "O 106 (InGaZn2) 3.18 0.16 0.13", "In 20 (6 O) 3.24 -0.10 0.13", "O 105 (In2Zn) 3.35 -0.13 0.11", "In 9 (4 O) 3.42 0.09 0.00", "Ga 34 (4 O) 3.44 0.03 0.06", "Zn 42 (4 O) 3.51 -0.07 0.00", "O 101 (In2Zn) 3.59 -0.71 -0.04", "O 156 (InGaZn) 3.73 -0.59 -0.08", "Ga 33 (5 O) 3.97 -0.18 -0.03"]}, "initial-state_shifts_in_r²SCAN_of_the_cell's_91_O": {"mean_change_from_the_perfect_film_of_the_10_within_4_Å_eV": -0.03, "greatest_eV": {"here": 0.89, "at_the_same_sites_in_the_perfect_film": 0.9}, "number_over_+0.8_eV": {"here": 2, "at_the_same_sites_in_the_perfect_film": 1}}, "rough_addition_to_the_shifts_beside_the_defect_if_it_were_alone,_with_no_background_or_free_carriers,_as_a_point_charge_in_the_film's_calculated_static_permittivity_eV": -0.2, "mean_seconds_for_one_hole_on_16_vCPUs,_with_the_last_two_starting_from_r²SCAN's_orbitals": {"the start in PBEsol": 213, "r²SCAN": 394, "LAK": 500, "HSE06": 2362}, "run_times": ["r²SCAN ground state, with core levels and field gradients, in VASP, 2 runs (161 to 162 atoms): 686 to 746 s each on 16 vCPUs (AMD EPYC).", "single points with a core hole in r²SCAN, then LAK, then HSE06, in VASP, 2 runs (162 atoms): 2,676 to 4,267 s each on 16 vCPUs (AMD EPYC, Intel Xeon).", "LAK ground state, with core levels and field gradients, in VASP (162 atoms): 826 s on 16 vCPUs (Intel Xeon).", "HSE06 ground state, with core levels and field gradients, in VASP (162 atoms): 2,419 s on 16 vCPUs (AMD EPYC)."]}